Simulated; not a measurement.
{"formula": "Ba2SrSeO6", "space_group": "Fm-3m", "property": "electric field gradients and quadrupole couplings", "method": {"name": "r²SCAN", "program": "dft", "known_error": "In our tests on 74 crystals, 83 quadrupole couplings of various elements lay typically 10% from the measured ones, and within 25% four times in five, though small ones can be far off."}, "notes": ["The gradients are for atoms at rest. Vzz is the tensor's principal value of largest size. A coupling is the size of eQVzz/h, for the isotope's tabulated quadrupole moment Q (Stone, IAEA, INDC(NDS)-0833, 2021).", "The remaining notes are on the crystal's structure and ground state.", "The gap in r²SCAN is typically 20 to 30% too narrow, by our tests."], "values": {"sites": {"Ba": {"Vzz_1e21_V_per_m2": 0.0}, "Sr": {"Vzz_1e21_V_per_m2": 0.0}, "Se": {"Vzz_1e21_V_per_m2": 0.0}, "O": {"Vzz_1e21_V_per_m2": 13.6, "asymmetry": 0.0, "Vzz_axis": "along ⟨100⟩ (towards a neighbouring Se)", "isotope": "17O", "quadrupole_coupling_size_MHz": 8.41, "highest_NQR_line_MHz": 2.52}}}, "structure": {"cell": {"a": 8.379}, "sites": [["Ba", "8c", 0.25, 0.25, 0.25], ["Sr", "4a", 0, 0, 0], ["Se", "4b", 0.5, 0.5, 0.5], ["O", "24e", 0.2838, 0, 0]], "relaxed_in": "r²SCAN", "starting_structure": "a calculated one from the Materials Project"}, "ground_state": {"method": "r²SCAN", "program": "dft", "energy_above_hull_meV_per_atom": 0, "magnetic_order": "none"}, "notes_on_the_results": {"notes": ["Among the atoms of O, Vzz lies along 3 different directions.", "By Löwdin's projections, O's p orbital along the axis of Vzz holds 1.42 electrons, and the two across it 1.77 each on average. These counts move charge from anions to cations, so they compare only between sites with like neighbours, and to about 0.03 electron. In our tests such counts followed large changes of a gradient, but not always those of about 10%."]}, "run_times": {"this_property": ["r²SCAN single point with electric field gradients (10 atoms, 7×7×7 k-mesh): 5 s on 4 vCPUs (AMD EPYC).", "r²SCAN single point (10 atoms, 7×7×7 k-mesh): 5 s on 4 vCPUs (AMD EPYC).", "Together these used 40 vCPU-seconds."]}}